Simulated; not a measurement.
{"step": "Si–Si + a free H atom → Si• + H–Si, or a bridge of H", "site": "a vacancy of O", "place": "1.1 Å into the amorphous SiO₂ from interface 2, the N face, (000-1), of Al₀.₂₅Ga₀.₇₅N under SiO₂", "stack": "SiO₂ on the polar faces of Al₀.₂₅Ga₀.₇₅N", "series": ["the reactions of one O vacancy (at O246, a vacancy of O) in a stack of SiO₂ on the polar faces of Al₀.₂₅Ga₀.₇₅N, by the reagent"], "model": "The clean cell has 266 atoms and is 11.5 × 11.5 Å in the plane. It repeats 12 Å of Al₀.₂₅Ga₀.₇₅N and 13 Å of amorphous SiO₂, with no vacuum. In the plane the Al₀.₂₅Ga₀.₇₅N has r²SCAN's lattice constant of GaN (a = 3.184 Å). About a quarter of each plane's cations are Al, at random, but its band edges are an ordered alloy's. The film is one small, fully bonded network of about 2.3 g/cm³, which stands in for the glass. Interface 1 has nine Ga–O and three Al–O bonds to the film. Interface 2 has seven N–Si and four N–Ga bonds to the film, with four Ga atoms in the film beside it. Both faces' bonding was chosen by counting electrons, to fill every bond and to offset the crystal's polarisation. The cell has one threefold Al atom and three threefold O atoms. The cell began with the bonds of a model of SiO₂ on the polar faces of GaN. That is one of 48 networks that were annealed by switching bonds under a model of springs, with six H atoms on chosen sorts of site. The learned potential PET-MAD relaxed the lowest, and r²SCAN chose among eight for a low energy, a clean gap, a small field in the channel and a usual density. The cell was aged until 47 anneals and pushes with PET-MAD proposed nothing that r²SCAN put 0.01 eV lower. r²SCAN then relaxed its atoms and its period. A real interface has many local structures, and this is only one.", "method": "Plane-wave PAW DFT in our DFT code, with waves that fade out about a cutoff of 510 eV and end at 561, the one k-point (¼, ¼, ¼) and 0.01 eV of Gaussian smearing. A model of springs sketched routes for this step, with its possible partners and the sides from which they meet. A learned potential followed those, and proposed 3 routes. The meta-GGA r²SCAN took a single point at each one's top, and relaxed the ends of each, with all atoms free in a fixed lattice. It ran a climbing-image nudged elastic band of five inner images on 2 of them, and the one with about the lowest top is given, with a preference for the named bonds and for low ends. The screened hybrid HSE06 then relaxed that route's ends and band again. The values in the double range-separated hybrid HISS and the long-range corrected hybrid LC-ωPBE are single points on HSE06's structures. The values in r²SCAN+rVV10 and the GGA RPBE are single points on r²SCAN's structures. The periodic images of each stage's fitted dipole are removed by this study's own model of layered dielectrics. Every functional's start, top and end were solved with a search for lower electronic states. This is one step at one site of one model, and another mechanism can be lower. The energies have no vibrations, tunnelling or temperature.", "known_errors": "Against 10 measured activation energies of H₂'s reaction with dangling bonds and of the H's loss, with zero-point terms, HSE06 was 0.35 eV off on average (16% of their size). That missed our marks, but beat predicting no change between like cases. The others' mean misses were: HISS 0.36 eV (17%), r²SCAN 0.39 eV (18%). At the Si and Ge of a channel, its barriers counted from H₂ in the gas were on average 0.33 eV too low (21%), and its energies to free an H atom 0.48 eV too high (18%). Some of the measured barriers count from H₂ dissolved in the oxide, which could move that first error by 0.1 eV (6%) either way. Those are all in Si, SiGe, SiC or SiO₂, and no other material's, passivant's or step's energy was checked. In 162 cases drawn at random, a wider search from another seed found a top over 0.1 eV lower in r²SCAN for 11, by up to 1.05 eV (65% of its barrier). In 124 cases, VASP's r²SCAN barrier on the same structures differed by 0.01 eV on average (0.9%). A site alone was relaxed once from the clean stack's structure, with no search for lower forms. ", "conventions": "The reaction energy is the end's less the start's. Each is this route's own local minimum, with the reactants or the products side by side, and their lowest form can lie well under it. Atoms keep their numbers in the clean stack, but for added ones and the site's own H, which follow those, and z runs across the layers. Each near atom is given in one periodic image, so a bond may cross the cell's edge. An IAO charge is an atom's charge in our DFT code's intrinsic atomic orbitals.", "bonds_in_HSE06": {"broken": ["Si206–Si209"], "formed": ["Si209–H267"]}, "reaction_energy_eV": {"HSE06": -1.07, "LC-ωPBE": -1.03, "r²SCAN": -1.24, "r²SCAN+rVV10": -1.22}, "eV over the neutral site alone and a free H atom": {"start": {"HSE06": 0.01, "HISS": 0.01, "LC-ωPBE": 0.02, "r²SCAN": -0.03, "r²SCAN+rVV10": -0.12, "RPBE": 0.27}, "end": {"HSE06": -1.06, "LC-ωPBE": -1.01, "r²SCAN": -1.27, "r²SCAN+rVV10": -1.33, "RPBE": -0.93}}, "agreement_of_the_functionals": {"spread_of_the_barrier": "0.78 eV, or 124% of HSE06's barrier", "all_give_the_reaction_energy_one_sign": true}, "paths": {"HSE06": {"distance_along_it_angstrom": [0.0, 2.73, 3.91, 4.8, 5.57, 6.54], "uncorrected_energy_eV": [0.0, 0.06, 0.1, 0.13, 0.19, -1.07], "lengths_angstrom": {"Si206–Si209": [2.36, 2.36, 2.36, 2.35, 2.35, 2.5, 3.19], "Si209–H267": [6.05, 4.79, 3.72, 2.93, 2.51, 1.72, 1.48]}}, "r²SCAN": {"distance_along_it_angstrom": [0.0, 0.46, 0.96, 1.47, 1.89, 2.44, 3.03], "uncorrected_energy_eV": [0.0, 0.01, 0.03, 0.09, -1.05, -1.24], "lengths_angstrom": {"Si206–Si209": [2.36, 2.36, 2.36, 2.36, 2.5, 2.99, 3.2], "Si209–H267": [3.06, 2.78, 2.55, 2.2, 1.73, 1.47, 1.48]}}}, "hydrogen's_vibrations_in_r²SCAN": {"moving_atoms_with_all_others_held": ["H267"], "harmonic_modes_per_cm": {"start": [141, 346, 432], "top": [631, 652, 1138], "end": [906, 948, 2216]}, "note": "The top's unstable mode needs atoms that are held here, so it isn't among these, and the top's zero-point term keeps a mode too many.", "zero_point_energy_to_add_eV": {"barrier": {"H": 0.093, "D": 0.066}, "reverse_barrier": {"H": -0.102, "D": -0.072}, "reaction_energy": {"H": 0.195, "D": 0.138}}}, "rates": {"about": "Estimates as (kT/h) exp(−barrier/kT), with any zero-point term above, and with no entropy or tunnelling. They are for atoms that already lie as at that end, so the supply of a reactant isn't in them. A barrier under 0.15 eV has none, nor has a path with no top between its ends, or an end that is held or that lies over a dip. The isotope ratio is from the harmonic partition functions of the modes above. An error of 0.1 eV is a factor of 18 at 125 °C, and of 6 at 400 °C.", "forward at 125 °C": {"spread_in_decades": 9.9, "rate_over_that_with_D_for_every_moving_H": 0.7}, "forward at 400 °C": {"spread_in_decades": 5.9, "rate_over_that_with_D_for_every_moving_H": 0.9}, "reverse at 125 °C": {"spread_in_decades": 8.1, "rate_over_that_with_D_for_every_moving_H": 2.1}, "reverse at 400 °C": {"spread_in_decades": 4.8, "rate_over_that_with_D_for_every_moving_H": 1.4}}, "electrons_in_HSE06": {"gap of Al₀.₂₅Ga₀.₇₅N, eV": 3.72, "start": {"iao_charges": {"H267": 0.01, "Si206": 1.25, "Si209": 1.31}, "hirshfeld_spins": {"H267": 0.88}, "localised orbitals over the valence edge of Al₀.₂₅Ga₀.₇₅N": [{"eV": 0.58, "spin": "down", "filling": 1.0, "largest_shares": {"Si206": 0.2, "O170": 0.18, "O160": 0.08}}, {"eV": 0.58, "spin": "up", "filling": 1.0, "largest_shares": {"Si206": 0.2, "O170": 0.18, "O160": 0.08}}]}, "top": {"iao_charges": {"H267": -0.15, "Si206": 1.22, "Si209": 1.34}, "hirshfeld_spins": {"O170": 0.31, "H267": 0.25, "Si209": 0.1, "O162": 0.09}, "localised orbitals over the valence edge of Al₀.₂₅Ga₀.₇₅N": [{"eV": 1.06, "spin": "up", "filling": 1.0, "largest_shares": {"Si209": 0.15, "O170": 0.14, "O160": 0.07}}, {"spin": "down", "filling": 1.0, "largest_shares": {"Si206": 0.2, "H267": 0.19, "Si209": 0.13, "O170": 0.09}}, {"eV": 2.79, "spin": "down", "filling": 0.0, "largest_shares": {"H267": 0.3, "Si206": 0.08, "O162": 0.08}}]}, "end": {"iao_charges": {"H267": -0.2, "Si206": 1.3, "Si209": 1.46}, "hirshfeld_spins": {"Si206": 0.49, "O170": 0.11, "O160": 0.07}, "localised orbitals over the valence edge of Al₀.₂₅Ga₀.₇₅N": [{"eV": 2.64, "spin": "up", "filling": 1.0, "largest_shares": {"O170": 0.14, "O160": 0.09, "N11": 0.08}}]}}, "ends_in_HSE06": {"start": [{"atom": "H267", "bonds_angstrom": {}}, {"atom": "Si206", "bonds_angstrom": {"O160": 1.573, "O251": 1.667, "N11": 1.801, "Si209": 2.364}, "bond_angles_degrees": [101.2, 102.5, 103.6, 107.8, 114.7, 124.7]}, {"atom": "Si209", "bonds_angstrom": {"O162": 1.591, "O170": 1.592, "N5": 1.824, "Si206": 2.364}, "bond_angles_degrees": [95.8, 98.5, 105.5, 112.4, 113.1, 130.8]}], "end": [{"atom": "H267", "bonds_angstrom": {"Si209": 1.48}}, {"atom": "Si206", "bonds_angstrom": {"O160": 1.583, "O251": 1.668, "N11": 1.821}, "bond_angles_degrees": [102.1, 109.0, 112.8]}, {"atom": "Si209", "bonds_angstrom": {"H267": 1.48, "O162": 1.583, "O170": 1.609, "N5": 1.811}, "bond_angles_degrees": [102.6, 108.4, 108.4, 109.8, 111.0, 115.8]}]}, "near_atoms_in_HSE06_angstrom": {"start": {"H267": [-4.01, -0.38, -3.26], "Si209": [0.56, 1.83, 0.04], "O170": [1.49, 0.72, -0.62], "H176": [1.26, -1.42, 1.05], "H175": [-1.93, -0.81, 0.93], "O162": [1.82, -0.56], "N5": [0.35, 1.6, 1.84], "Ga18": [-0.16, -0.16, 2.51], "N4": [1.18, -1.45, 2.07], "O213": [-2.76, -0.07], "N2": [-1.92, -0.75, 1.95], "O244": [0.55, -1.69, -2.38], "O171": [2.62, -1.55, -0.51], "Si186": [1.43, -2.37, -1.23], "Ga169": [3.18, 0.24, -0.13], "Al23": [2.07, 2.53], "O163": [-3.75, 0.76, -0.48], "Ga21": [-1.05, 2.88, 2.38], "Si206": [2.2, 3.53, 0.09], "O251": [3.56, 2.68], "N11": [2.46, 3.76, 1.86], "O252": [-1.73, -2.48, -3.82], "N6": [-0.69, 4.67, 1.51], "Si179": [-1.27, 4.87], "O249": [-0.33, 4.88], "O160": [2.04, 4.95, -0.56], "Ga157": [2.56, -4.75, -0.27], "Ga24": [1.12, 5.13, 2.32], "Si192": [5.1, 3.21, -0.14], "Ga27": [4.25, 4.36, 2.42], "O255": [4.83, 4.78, -0.27], "O220": [-4.74, -0.55, -6.26]}, "top, those over 0.1 Å from the start": {"H267": [0.0, 0.0, 0.0], "Si209": [0.49, 1.65, 0.05], "O170": [1.64, 0.96, -0.85], "O162": [2.05, -0.6], "O171": [2.54, -1.46, -0.5]}, "end, those over 0.1 Å from the start": {"H267": [-0.14, -0.3, 0.05], "Si209": [0.2, 1.13, 0.04], "O170": [1.64, 1.31, -0.66], "O162": [-0.99, 1.93, -0.62], "O244": [0.42, -1.68, -2.33], "O171": [2.43, -1.31, -0.51], "Ga169": [3.18, -0.15], "Si206": [2.27, 3.56, 0.0], "O251": [3.66, 2.73, -0.41], "O160": [2.19, 5.0, -0.66]}}, "other_routes_in_r²SCAN": ["Its top lies 0.47 eV under the given one's, and in it Si206–Si209 doesn't change as named.", "Its start had the H atom bonded to the stack, and not free."], "run_times": ["r²SCAN relaxation in our DFT code (266 atoms): 43 s on 16 vCPUs (AMD EPYC).", "r²SCAN single point with a search for lower states in our DFT code, 5 runs (265 to 266 atoms): 146 to 1,121 s each on 16 vCPUs (AMD EPYC, Intel Xeon).", "sketches of the reaction's routes from a model of springs: 5 s on 2 vCPUs (AMD EPYC).", "searches for saddles and their ends with a learned potential, and not DFT (266 atoms): 53 s on one shared H100.", "r²SCAN single point in our DFT code, 3 runs (266 atoms): 94 to 342 s each on 16 vCPUs (AMD EPYC, Intel Xeon).", "r²SCAN relaxation of a reaction's end in our DFT code, 8 runs (265 to 266 atoms): 132 to 1,120 s each on 16 vCPUs (AMD EPYC, AMD EPYC 9755, Intel Xeon).", "r²SCAN elastic band in our DFT code, 2 runs (266 atoms): 1,514 to 1,613 s each on 32 vCPUs (AMD EPYC, Intel Xeon).", "HSE06 relaxation in our DFT code (266 atoms): 25 s on one H100.", "HSE06 single point with a search for lower states in our DFT code (266 atoms): 35 s on one H200.", "HSE06 relaxation of a reaction's end in our DFT code, 2 runs (266 atoms): 348 to 907 s each on 32 vCPUs (AMD EPYC, Intel Xeon).", "HSE06 elastic band in our DFT code (266 atoms): 8,791 s on 32 vCPUs (AMD EPYC).", "HSE06 single point with a search for lower states in our DFT code, 3 runs (266 atoms): 42 to 72 s each on one H100.", "HSE06 relaxation of a reaction's end in our DFT code (265 atoms): 684 s on 16 vCPUs (Intel Xeon).", "HSE06 single point with a search for lower states in our DFT code (265 atoms): 802 s on 32 vCPUs (Intel Xeon).", "HISS single point with a search for lower states in our DFT code, 4 runs (266 atoms): 53 to 73 s each on one H100.", "HISS single point with a search for lower states in our DFT code (265 atoms): 809 s on 32 vCPUs (AMD EPYC).", "RPBE single point with a search for lower states in our DFT code, 5 runs (265 to 266 atoms): 88 to 486 s each on 16 vCPUs (AMD EPYC, AMD EPYC 9755, Intel Xeon).", "r²SCAN+rVV10 single point with a search for lower states in our DFT code, 5 runs (265 to 266 atoms): 160 to 822 s each on 16 vCPUs (AMD EPYC, AMD EPYC 9755, Intel Xeon).", "LC-ωPBE single point with a search for lower states in our DFT code, 4 runs (265 to 266 atoms): 70 to 147 s each on one H100.", "LC-ωPBE single point with a search for lower states in our DFT code (266 atoms): 67 s on one H200.", "r²SCAN displacements of hydrogen in our DFT code, 3 runs (266 atoms): 545 to 691 s each on 16 vCPUs (AMD EPYC 9755, Intel Xeon, Intel Xeon 6975P-C)."]}